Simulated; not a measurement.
{"formula": "Cs2Na2TiTe4", "space_group": "C222", "property": "Bader charges", "method": {"name": "r²SCAN+rVV10, with Bader's analysis of the density", "program": "our DFT code", "known_error": "In our tests on over 100 crystals, our DFT code's and VASP's mean charges of an element differed by 0.01 e in the median, and by about 0.3 e at most, in perchlorates, where our DFT code's match a calculation with all the electrons."}, "notes": ["A Bader charge is not an oxidation state: in a salt it's usually smaller, and in an alloy it also counts how the atoms share the space.", "Our own script averages the atoms' charges, and gives any maximum of the density on a bond between two like atoms of a non-metal or metalloid to those atoms.", "The values leave out spin–orbit coupling.", "The remaining notes are on the crystal's structure and ground state.", "The gap in r²SCAN+rVV10 is typically 20 to 30% too narrow, by our tests."], "values": {"mean_charges_e": {"Cs": 0.8, "Na": 0.82, "Ti": 1.49, "Te": -1.18}, "mean_basin_volumes_Å3": {"Cs": 44.1, "Na": 10.5, "Ti": 12.7, "Te": 60.3}}, "structure": {"cell": {"a": 7.166, "b": 14.748, "c": 7.039}, "sites": [["Cs", "4k", 0.25, 0.25, 0.2695], ["Na", "2a", 0, 0, 0], ["Na", "2c", 0.5, 0, 0.5], ["Ti", "2b", 0, 0.5, 0], ["Te", "8l", 0.209, 0.3921, 0.7916]], "relaxed_in": "r²SCAN+rVV10", "starting_structure": "a calculated one, made by putting other elements into a structure from the Materials Project or the Crystallography Open Database and relaxing it with the learned potential PET-OMat"}, "ground_state": {"method": "r²SCAN+rVV10", "program": "our DFT code", "energy_above_hull_meV_per_atom": 13, "magnetic_order": "none"}, "notes_on_the_results": {"notes": ["The basins leave out 2% of the cell, where the density is under 0.001 electrons per bohr³."]}, "run_times": {"this_property": ["Our DFT code, r²SCAN+rVV10 single point with Bader charges (9 atoms, 120 k-points): 96 s on 4 vCPUs (Intel Xeon)."]}}